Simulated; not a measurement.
{"formula": "YWN3", "space_group": "C2/c", "property": "point defect", "of": {"defect": "Nb on W's site"}, "method": {"name": "DD-RSH-CAM supercell at one k-point, with the atoms held where r²SCAN left them after a search in PBEsol, and corrected for its size", "program": "VASP 6.6.1, with our DFT code for the band gap and the permittivities, and pydefect 0.10.1 for the correction", "known_error": "Four deep acceptors' levels were 0.4 to 1.2 eV deeper than measured."}, "notes": ["Charges from +3 to −1 were calculated, in a supercell of 60 atoms whose images lie 9.5 Å apart. There, at one mean-value k-point, away from Γ, VASP relaxed 16 defect structures with PBEsol, and then, with r²SCAN, the best at each charge that the defect held. A relaxation stops, often at its first step in the second functional, once it is predicted to gain under 4 meV more in the first or 8 meV in the second, and that gain is counted. One that runs out of steps may have up to 50 meV left. The size correction (after Kumagai and Oba) uses a static permittivity of 13.3 to 17.0 by axis.", "VASP then ran DD-RSH-CAM on six of the defect's structures and on the perfect cell, with the atoms held. Those are the states that were stable in r²SCAN or might become so, with any other spin that lay lowest in PBEsol but that neither of the two could hold, and the hybrid hasn't tested any other charge. The valence-band top is the perfect cell's highest level, moved by r²SCAN's step from its k-point to the true top, and the gap of 3.7 eV is DD-RSH-CAM's by our DFT code. These values leave out spin–orbit coupling, which narrows the ground state's gap by 0.02 eV. DD-RSH-CAM's share of exact exchange falls from 100% at short range to 16% at long range, which is the inverse of the crystal's electronic permittivity, and is half way between at 0.4 Å. Where a band edge is made of d levels whose shell isn't full, DD-RSH-CAM's gap can be far too wide: by 1 to 3 eV in the monoxides from MnO to NiO (Liu et al., 2020, J. Phys.: Condens. Matter 32, 015502). In our tests it is 0.7 eV too wide in TiO₂, whose shell is empty, and in LiCoO₂, whose cobalt has no moment, it is 6.5 eV where HSE06 gives 4.2.", "Where Nb has a partly filled d or f shell, its levels are less sure, since its structures and spins come from semilocal functionals, and a hybrid too can misplace such a shell.", "This Nb has no valence electron left to give once the defect's charge is −1, so at +3 the further holes are on the host's atoms. Only the nearest neighbours are listed, so longer bonds may be left out.", "The remaining notes are on the crystal's structure and ground state.", "The gap in r²SCAN is typically 20 to 30% too narrow, by our tests."], "caution": "Some of these results are doubtful; see the notes after them.", "values": {"host_band_gap_eV": 3.75, "stable_charges": [3, 2, -1], "transition_levels": [{"charges": "+3/+2", "above_valence_band_eV": 1.21, "below_conduction_band_eV": 2.54}, {"charges": "+2/-1", "above_valence_band_eV": 1.29, "below_conduction_band_eV": 2.46}]}, "structure": {"cell": {"a": 10.997, "b": 9.484, "c": 6.237, "beta": 111.24}, "sites": [["Y", "4e", 0, 0.0893, 0.25], ["Y", "4e", 0, 0.7059, 0.25], ["W", "8f", 0.2091, 0.4093, 0.2321], ["N", "8f", 0.1112, 0.1097, 0.6535], ["N", "8f", 0.133, 0.2417, 0.154], ["N", "8f", 0.143, 0.5011, 0.4436]], "relaxed_in": "r²SCAN", "starting_structure": "a calculated one from the Materials Project"}, "ground_state": {"method": "r²SCAN", "program": "our DFT code", "energy_above_hull_meV_per_atom": 14, "magnetic_order": "none"}, "notes_on_the_results": {"notes": ["As the Fermi level rises through the gap, the defect's charge goes from +3 to +2, then −1. (+3/+2) lies 1.21 eV above the valence-band top and 2.54 eV below the conduction-band bottom. (+2/−1) lies 1.29 eV above the valence-band top and 2.46 eV below the conduction-band bottom. It takes more than one electron at once (negative U), and there the charge +1 lies 0.82 eV higher and 0 lies 0.44 eV higher.", "Counting from the valence-band top, the study from r²SCAN's energies, in HSE06's gap of 3.4 eV, has (+3/−1) at 0.98 eV. That puts (+3/−1) 2.40 eV below HSE06's conduction-band bottom.", "At a charge of −1, it has 4 N at 1.85 to 2.02 Å, where W had 4 N at 1.78 to 1.93 Å. At a charge of +2, with one unpaired electron and 76% of the atoms' spin on two N, it has 5 N at 1.91 to 2.16 Å, where W had 4 N at 1.78 to 1.93 Å, and lies 0.9 Å off the site, and one N atom has moved 2.0 Å off its site, and two N have formed a bond of 1.36 Å. At a charge of +3, it has 5 N at 1.90 to 2.13 Å, where W had 4 N at 1.78 to 1.93 Å, and lies 1.0 Å off the site, and one N atom has moved 2.0 Å off its site, and two N have formed a bond of 1.26 Å.", "At a charge of +3, DD-RSH-CAM leaves a force of 2.2 eV/Å, net of any in the perfect cell, on an atom, so that state might gain up to some tenths of an eV by relaxing.", "The remaining notes are on the crystal's structure and ground state.", "The crystal lies 14 meV per atom above another structure of this formula, one from our own calculations in space group Pnma."]}, "run_times": {"this_property": ["Our DFT code, r²SCAN DFPT permittivity and Born charges with their ground state (20 atoms, 48 k-points, further k-points of its own for the field's response): 53 s on 4 vCPUs (Intel Xeon 6975P-C).", "Our DFT code, RPA@r²SCAN dielectric matrix at one q-point with its ground state (20 atoms, 2 k-points, 1,265 empty bands, 150 eV screening cutoff): 34 s on 16 vCPUs (AMD EPYC).", "Our DFT code, DD-RSH-CAM single point (20 atoms, 36 k-points): 1.9 min on 16 vCPUs (AMD EPYC).", "Our DFT code, DD-RSH-CAM's screened stand-in single point with band energies (20 atoms, 36 k-points, bands at 7 k-points): 2.9 min on 16 vCPUs (AMD EPYC).", "Our DFT code, r²SCAN single point (20 atoms, 36 k-points): 11 s on 4 vCPUs (Intel Xeon 6975P-C).", "Our DFT code, HSE06 single point with band energies (20 atoms, 36 k-points, bands at 7 k-points): 3.3 min on 16 vCPUs (AMD EPYC).", "Our DFT code, r²SCAN single point with band energies (20 atoms, 75 k-points, bands at 4 k-points): 19 s on 4 vCPUs (Intel Xeon Platinum 8488C).", "Our DFT code, r²SCAN DFPT Γ-point phonons, permittivity and Born charges with their ground state (20 atoms, 48 k-points, further k-points of its own for the field's response): 5 s on one H100 GPU.", "pydefect, finite-size charge corrections, 26 runs: 2 to 3 s each on 4 vCPUs, summing to 62 s.", "Its runs, timed or not, include those on the perfect crystal, and the semilocal search for the defect's structures."]}}